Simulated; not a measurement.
{"formula": "CsMoO2F3", "space_group": "Imma", "property": "lattice thermal conductivity", "of": {"temperature_K": 300}, "method": {"name": "harmonic phonons by finite displacements in r²SCAN", "program": "Our DFT code for the forces and phonopy 4.13 for the interpolation, with our own scripts for the force constants and sums", "known_error": "In our tests of r²SCAN, 11 of 136 crystals with a measured structure had an imaginary mode, and in 7 crystals whose lowest mode was at 20i to 73i cm⁻¹, VASP's lay within 9 cm⁻¹ of it."}, "notes": ["Wavevectors q are in the reciprocal axes of the conventional cell.", "The remaining notes are on the crystal's structure and ground state.", "In a wide-gap oxide of Ti, V, Nb, Ta, Mo or W, the gap in r²SCAN is typically 0 to 15% below the measured edge of absorption, by our tests."], "caution": "Some of these results are doubtful; see the notes after them.", "values": {"conductivity_W_per_m_K": null}, "structure": {"cell": {"a": 5.615, "b": 6.411, "c": 14.268}, "sites": [["Cs", "4e", 0, 0.25, 0.6299], ["Mo", "4e", 0, 0.25, 0.135], ["O", "8i", 0.2355, 0.25, 0.0605], ["F", "4c", 0.25, 0.25, 0.25], ["F", "8h", 0, 0.0394, 0.8333]], "relaxed_in": "r²SCAN", "starting_structure": "a measured one from the Crystallography Open Database"}, "ground_state": {"method": "r²SCAN", "program": "our DFT code", "energy_above_hull_meV_per_atom": 0, "magnetic_order": "none"}, "notes_on_the_results": {"notes": ["No conductivity was calculated, since the Boltzmann equation needs every phonon to be real.", "There are imaginary modes at 4 of the 5 wavevectors that were calculated. The lowest calculated mode is 40i cm⁻¹ at q = (1/2, 0, 1/2). It has 43% of its kinetic energy on F, 41% on Cs and 16% on O. F moves furthest. So the crystal would distort at 0 K, unless zero-point motion prevents it. Heat can make such a structure stable, which harmonic phonons can't show."]}, "run_times": {"this_property": ["Our DFT code, r²SCAN single point, 17 runs (14 atoms, 4×4×4 k-mesh): 15 to 32 s each on 4 vCPUs (AMD EPYC), summing to 7.3 min.", "Our DFT code, r²SCAN single point, 46 runs (28 atoms, 32 k-points): 11 to 25 s each on 16 vCPUs, summing to 13 min.", "Our DFT code, r²SCAN DFPT permittivity and Born charges with their ground state (14 atoms, 32 k-points, further k-points of its own for the field's response): 10 s on 16 vCPUs (AMD EPYC).", "phonopy, phonon spectrum and thermal properties from given force constants (14 atoms): 6 s on 4 vCPUs (AMD EPYC).", "phonopy, phonon density of states from given force constants (14 atoms): 3 s on 4 vCPUs (AMD EPYC).", "Together these used 4.1 vCPU-hours."]}}